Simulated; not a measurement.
{"formula": "Rb2Cr3As3", "space_group": "Amm2", "property": "magnetic moments under pressure", "method": {"name": "r²SCAN, from cells of slightly less and more volume with the shape and atoms relaxed, at 0 K", "program": "dft", "known_error": "In our tests of r²SCAN on three strongly magnetic metals, the net moment's fall with pressure was within 12% of the measured one in two of them, but three times too small in YFe₂, and in 29 crystals whose d ln m/d ln V was 1 or more, another meta-GGA found no magnetic order in half, and typically differed by a factor of two in the rest."}, "notes": ["r²SCAN can give V, Cr or Mn moments that are too large, or that the real metal lacks, and may then make it far too soft. In one test, on ten metals in which a third or more of the atoms were of those elements and had at least 1 μB, three bulk moduli were 24 to 43% below the measured ones, and the rest within 18%.", "The remaining notes are on the crystal's structure and ground state.", "r²SCAN puts the magnetic metals Cr, Fe and Co too low in energy beside many of their compounds, so one that has been made can seem unstable, most of all where that element is among its competing phases.", "r²SCAN can give a metal moments that are too large, or that the real one lacks, and can choose the wrong order.", "r²SCAN's large moments on Cr made several metals' volumes over 5% too large in our tests."], "caution": "The crystal's structure or ground state is in some doubt; see the notes after the results.", "values": {"log_moment_slope_with_log_volume": 0.45, "hydrostatic_bulk_modulus_GPa": 29.7}, "structure": {"cell": {"a": 4.393, "b": 10.475, "c": 17.835}, "sites": [["Rb", "2a", 0, 0, 0], ["Rb", "2b", 0.5, 0, 0.2105], ["Rb", "4d", 0, 0.192, 0.8062], ["Cr", "2a", 0, 0, 0.621], ["Cr", "2b", 0.5, 0, 0.4574], ["Cr", "4d", 0, 0.143, 0.4916], ["Cr", "4e", 0.5, 0.147, 0.5905], ["As", "2a", 0, 0, 0.3771], ["As", "2b", 0.5, 0, 0.7023], ["As", "4d", 0, 0.2489, 0.6194], ["As", "4e", 0.5, 0.2463, 0.4604]], "relaxed_in": "r²SCAN", "starting_structure": "a calculated one from the Materials Cloud three-dimensional crystals database, as copied in the data set Massive Atomic Diversity"}, "ground_state": {"method": "r²SCAN", "program": "dft", "energy_above_hull_meV_per_atom": 10, "magnetic_order": "ferrimagnetic"}, "notes_on_the_results": {"notes": ["With 2% less and more volume (steps of 0.02 in ln V), and the shape and atoms relaxed, in the same magnetic order, the pressure changes by +0.62 and −0.56 GPa, which is a bulk modulus of 29.7 GPa. Each 1% of volume changes a by 0.22%, b by 0.39% and c by 0.39%.", "The integral of the spin density's size, which is 1.31 μB per atom, changes by −0.92% when squeezed and by +0.89% when stretched, so d ln m/d ln V is 0.45. The net moment changes by +0.006 and −0.005 μB per formula unit.", "The remaining notes are on the crystal's structure and ground state.", "The crystal's relaxation began in space group P-6m2 with 16 atoms in the primitive cell, and didn't keep that symmetry.", "A non-collinear magnetic order, of which none was calculated, is likely to be lower."]}, "run_times": {"this_property": ["r²SCAN relaxation in a fixed cell, 6 runs (16 atoms, 210 k-points, spin-polarised): from 77 s (3 steps) to 2.8 min (6 steps) on 16 vCPUs (AMD EPYC), summing to 12 min."]}}